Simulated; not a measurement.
{"formula": "Mg4Ta2O9", "space_group": "P-3c1", "property": "relaxed structure and ground state", "method": {"name": "vdW-DF-cx", "program": "VASP 6.6.1", "in_general": "The crystal is relaxed with density functional theory in VASP, a plane-wave PAW code, using vdW-DF-cx, a nonlocal van der Waals functional, with spin. DFT starts from a learned potential's guess (PET-MAD or PET-OMat) where that lies near the starting structure, and from the starting structure too where the guess goes far. A few collinear magnetic orders are tried wherever a moment survives, and the relaxation keeps the starting symmetry unless such an order lowers it. All this is at 0 K, for perfectly ordered crystals, without zero-point energy, spin–orbit coupling or a Hubbard U. VASP gives the energies, forces and stresses, and our own optimiser moves the atoms and the cell, with the stress corrected for the finite cutoff."}, "structure": {"cell": {"a": 5.177, "c": 14.049}, "sites": [["Mg", "4d", "1/3", "2/3", 0.0169], ["Mg", "4d", "1/3", "2/3", 0.309], ["Ta", "4c", 0, 0, 0.1428], ["O", "6f", 0.288, 0, 0.25], ["O", "12g", 0.0289, 0.3468, 0.9153]], "relaxed_in": "vdW-DF-cx", "starting_structure": "a measured one from the Crystallography Open Database", "before_relaxation": {"space_group": "P-3c1", "cell": {"a": 5.165, "c": 14.046}, "sites": [["Mg", "4d", "1/3", "2/3", 0.0164], ["Mg", "4d", "1/3", "2/3", 0.3085], ["Ta", "4c", 0, 0, 0.1426], ["O", "6f", 0.29, 0, 0.25], ["O", "12g", 0.033, 0.351, 0.914]]}}, "values": {"volume_Å3_per_atom": 10.87, "density_g_per_cm3": 6.14, "formation_energy_eV_per_atom": -2.95, "band_gap_eV": 4.28, "least_direct_gap_eV": 4.29, "magnetic_order": "none"}, "measured": ["Measured at an unlisted temperature: a = 5.165 Å and c = 14.046 Å (Halle and Müller-Buschbaum, Zeitschrift für anorganische und allgemeine Chemie, 1988; COD 2002422). The relaxed volume is 0.5% larger. In the measured cell, the relaxed fractional coordinates put every atom within 0.03 Å of its measured place."], "notes_on_the_results": {"notes": ["Relaxed Mg₄Ta₂O₉: space group P-3c1, 30 atoms in the primitive cell, 10.87 Å³ per atom, 6.14 g/cm³", "Neighbours: Mg1 has 6 O (3 at 2.07 and 3 at 2.16 Å) [MgO₆ octahedron, angles 81 to 101°]. Mg2 has 6 O (3 at 2.03 and 3 at 2.20 Å) [MgO₆ octahedron, angles 79 to 104°]. Ta has 6 O (3 at 1.91 and 3 at 2.12 Å) [TaO₆ octahedron, uneven bonds, angles 75 to 103°]. O1 has 2 Mg at 2.03 Å and 2 Ta at 2.12 Å. O2 has 1 Ta at 1.91 Å and 3 Mg (1 at 2.07, 1 at 2.16 and 1 at 2.20 Å). The shortest Mg–Mg distance is 2.92 Å, Ta–Ta 3.01 Å and Mg–Ta 3.06 Å.", "Formation energy: −2.950 eV per atom, from hcp Mg (space group P6_3/mmc), bcc Ta (space group Im-3m) and O₂ molecules.", "Magnetism: no moments survive from a start with parallel spins.", "Band gap (vdW-DF-cx): 4.28 eV, indirect, from K to Γ. The least direct gap is 4.29 eV, at Γ."]}, "run_times": {"this_calculation": ["VASP, vdW-DF-cx single point, 2 runs (30 atoms): 5.1 min (72 k-points) and 6.0 min (36 k-points, spin-polarised, light settings) on 32 vCPUs (AMD EPYC).", "The learned potential PET-OMat, finite-difference Hessian to precondition DFT's relaxation (30 atoms): 14 s on 4 vCPUs (AMD EPYC).", "VASP, vdW-DF-cx relaxation (30 atoms, 36 k-points, 3 steps): 14 min on 32 vCPUs (Intel Xeon).", "VASP, vdW-DF-cx single point with band energies (30 atoms, 36 k-points, bands at 65 k-points): 12 min on 32 vCPUs (AMD EPYC).", "Together these used 20 vCPU-hours."]}}